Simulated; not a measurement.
{"fragment": "Ru(CH2C(CH)CH2)(cymene)", "formula": "RuC14H19", "abbreviations": {"cymene": "p-cymene, C10H14"}, "face": "Ru(0001)", "about": "Part of a network of reactions for the thermal atomic layer deposition of Ru on itself. The slab was cut from the crystal at rev-vdW-DF2's lattice (a = 2.711, c = 4.276 Å), and is 6.4 Å thick, with its lowest 50% of atoms held. In rev-vdW-DF2's tests of this slab with Cl, CO and an adatom, a finer k-mesh than the energies' moved an energy of adsorption by up to 0.01 eV (0.5%), a wider cell (where the site was the same) by 0.01 eV (0.6%), and more held layers by 0.07 eV (3.3%), where the percentages are of those energies' mean size.", "method": "Plane-wave PAW DFT. rev-vdW-DF2 made the structures and vibrations, from starts that learned potentials proposed, and r²SCAN+rVV10, optB88-vdW and RPBE are single points on those structures. optB88-vdW is close kin to rev-vdW-DF2, so their agreement shows little, and RPBE has no dispersion, so it binds large fragments too weakly. A star marks what is adsorbed. Each fragment is alone in its cell on a clean face, where a film that grows is crowded and rough. Energies are electronic, with no zero-point energy unless they say so. The slab is Ru100, with its lowest 50 atoms held, in a cell of 1.59 nm² by 25 Å, with a dipole correction. Its k-mesh is 2×2 shifted for structures and 3×3 shifted for energies, which are extrapolated from a Gaussian smearing of 0.2 eV. Each energy had a search for lower electronic states. rev-vdW-DF2's also tested for a magnet, and the other methods have spin only where it found one. Free molecules and solids were relaxed in rev-vdW-DF2 too, in cells and meshes of their own, and each method has one cutoff for them and the slab. Atoms count as bonded within 1.22 times the sum of their covalent radii plus 0.1 Å, and hollows of different stacking aren't told apart. Wavenumbers are with the slab held still, so by the reduced mass the stretch of a bond to one of its atoms is too low, by up to about half where that atom is much the lighter.", "search": "The learned potential PET-MAD relaxed 112 starts, which were made by docking it at random sites. It then tried 96 changes to the lowest. Another learned potential relaxed 144 more starts. DFT relaxed 4 of the proposed structures.", "known_errors": ["Against 9 binding energies of H, O and small molecules on Ru, Rh and Ir, derived from measurements, the mean absolute error was 0.33 eV (29% of the mean size) in rev-vdW-DF2, 0.49 (43%) in r²SCAN+rVV10, 0.33 (29%) in optB88-vdW and 0.29 (25%) in RPBE. In rev-vdW-DF2, all of them were too strong. RPBE's error is mostly that of NH₃ and two alkanes, which it binds too weakly or not at all. In rev-vdW-DF2, 7 differences between them of over 0.2 eV (0.61 on average) were 25% off, and 100% had the right sign. So rev-vdW-DF2 missed our pass mark (0.2 eV and 25%, with differences under 50% off and 85% right in sign). Trends between faces are barely tested. No measured case had a halogen, a precursor or a large ligand, or was on Mo or a compound.", "In all 26 whole reactions that were checked against tabulated enthalpies (of metal halides, carbonyls and RuO₄), all four methods put the way from the gaseous precursor to the film too far uphill, by a mean 1.6 to 1.9 eV a molecule (47% to 57% of the mean size). Their spread doesn't show this error, and how it's shared among the steps is unknown.", "A random 75 early fragments were searched again, about three times as hard and from another seed. In rev-vdW-DF2 that found a state over 0.1 eV lower (3% of a mean formation energy) in 6 of them, by at most 0.8 eV. The larger ones among them had had about 50 to 65 starts on PET-MAD, where later ones have 112."], "first_starts_that_became_something_else_on_PET-MAD": {"Ru(CH2CCH2)(cymene)(CH)*": 4, "Ru(cyclo[C(CH(CH3)2)CHCC(CH3)CHCH])(CH2C(CH)CH2)* + H*": 2, "Ru(cyclo[C(CH(CH3)2)CH(CHC(CH2)2)CHC(CH3)CHCH])*": 1, "Ru(CH2C(CH)CH)(cymene)* + H*": 1, "others": 3}, "formation_energy_eV": {"reaction": "Ru(solid) + 14 CH4(g) → Ru(CH2C(CH)CH2)(cymene)* + 18.5 H2(g)", "rev-vdW-DF2": 10.29, "r²SCAN+rVV10": 11.52, "optB88-vdW": 10.26, "RPBE": 15.01, "range": "4.75 eV, 40% of their mean size (1.26 eV without RPBE)", "signs": "agree"}, "in_rev-vdW-DF2": {"bonded": "Ru to 3 Ru; C to 2 Ru; C to 1 Ru (×3)", "bonds_to_the_slab_Å": {"Ru1–Ru(s)": [2.62, 2.63, 2.68], "C26–Ru(s)": [2.07, 2.51], "C28–Ru(s)": [2.37], "C29–Ru(s)": [2.19], "C32–Ru(s)": [2.21]}, "own_bonds_Å": {"Ru1–C6": 2.31, "C2–C6": 1.5, "Ru1–C7": 2.28, "C6–C7": 1.43, "Ru1–C9": 2.26, "C7–C9": 1.42, "Ru1–C11": 2.3, "C9–C11": 1.43, "C11–C12": 1.51, "C12–C14": 1.52, "C12–C18": 1.54, "Ru1–C22": 2.27, "C11–C22": 1.42, "Ru1–C24": 2.25, "C6–C24": 1.42, "C22–C24": 1.43, "Ru1–C26": 2.1, "C26–H27": 1.15, "C26–C28": 1.48, "C28–C29": 1.47, "C28–C32": 1.43}, "bader_charge_e": -0.3, "bader_charges_e": {"Ru1": 0.42, "C2": 0.03, "C6": -0.04, "C7": -0.09, "C9": -0.1, "C11": -0.05, "C12": 0.07, "C14": 0.01, "C18": 0.03, "C22": -0.08, "C24": -0.09, "C26": -0.37, "C28": -0.07, "C29": -0.16, "C32": -0.16}, "work_function_eV": {"clean": 5.29, "with_it": 4.05}, "d_band_centre_of_the_bonded_atoms_when_clean_eV": -1.46, "largest_move_of_a_slab_atom_Å": 0.09, "wavenumbers_cm-1": "29 37 51 63 76 91 107 113 145 160 167 184 202 220 243 269 273 279 310 327 336 343 376 390 415 419 429 462 491 537 596 605 608 644 663 674 715 791 823 830 853 860 874 893 902 910 916 922 944 965 970 989 992 1011 1039 1071 1083 1101 1121 1138 1185 1196 1252 1258 1267 1283 1303 1341 1353 1362 1366 1368 1398 1420 1423 1427 1427 1435 1446 1448 1457 1477 1508 2459 2798 2914 2926 2936 2973 2977 2978 2997 3001 3004 3009 3012 3018 3046 3060 3075 3082 3101", "poses_and_their_eV_above_it_on_the_structures_mesh": [["Ru to 3 Ru; C to 2 Ru; C to 1 Ru (×3)", 0.0], ["Ru to 3 Ru; C to 1 Ru (×3)", 0.02], ["Ru to 3 Ru; C to 1 Ru (×4)", 0.07], ["Ru to 3 Ru; C to 1 Ru (×5); C to 2 Ru", 0.09]], "structure_Å": "Ru1 0.00 0.00 2.13; C2 2.95 0.49 3.94; H3 3.45 0.10 4.84; H4 2.90 1.58 4.02; H5 3.57 0.23 3.07; C6 1.58 -0.11 3.82; C7 1.40 -1.41 3.25; H8 2.27 -1.94 2.84; C9 0.12 -2.01 3.17; H10 0.02 -3.00 2.71; C11 -1.05 -1.35 3.67; C12 -2.37 -2.08 3.62; H13 -2.41 -2.58 2.63; C14 -3.59 -1.16 3.72; H15 -4.51 -1.75 3.56; H16 -3.57 -0.37 2.95; H17 -3.67 -0.69 4.71; C18 -2.41 -3.18 4.69; H19 -2.38 -2.75 5.70; H20 -3.33 -3.78 4.58; H21 -1.55 -3.87 4.58; C22 -0.87 -0.06 4.23; H23 -1.74 0.51 4.56; C24 0.42 0.56 4.27; H25 0.50 1.58 4.65; C26 -1.01 1.81 1.79; H27 -2.13 1.69 1.98; C28 -0.60 3.20 2.11; C29 0.82 3.58 2.18; H30 1.49 2.77 2.51; H31 1.00 4.52 2.71; C32 -1.62 4.19 2.25; H33 -2.62 3.86 2.56; H34 -1.33 5.17 2.64; Ru(s) -1.47 -0.81 0.04; Ru(s) 1.32 -0.78 0.00; Ru(s) -0.03 1.51 -0.01; Ru(s) -2.79 1.59 0.03; Ru(s) -1.46 4.00 0.05; Ru(s) 1.27 3.92 0.06"}, "run_times": ["a search for a fragment's poses with the learned potential PET-MAD (134 atoms): 2,417 s on 16 vCPUs (AMD EPYC).", "relaxations with a learned potential, and not DFT (134 atoms): 21 s on one shared H100.", "rev-vdW-DF2 relaxation of a slab, 5 runs (100 to 134 atoms): 82 to 1,411 s each on 16 vCPUs (AMD EPYC, Intel Xeon).", "rev-vdW-DF2 single point on a slab, with a search for lower electronic states, 4 runs (100 to 134 atoms): 47 to 1,398 s each on 16 vCPUs (AMD EPYC).", "r²SCAN+rVV10 single point on a slab, with a search for lower electronic states, 2 runs (100 to 134 atoms): 266 to 619 s each on 16 vCPUs (AMD EPYC).", "optB88-vdW single point on a slab, with a search for lower electronic states, 2 runs (100 to 134 atoms): 78 to 190 s each on 16 vCPUs (AMD EPYC).", "RPBE single point on a slab, with a search for lower electronic states, 2 runs (100 to 134 atoms): 54 to 153 s each on 16 vCPUs (AMD EPYC).", "rev-vdW-DF2 force constants of an adsorbate by finite differences in the DFT code, 6 runs (134 atoms): 1,748 to 2,100 s each on 16 vCPUs (AMD EPYC)."]}